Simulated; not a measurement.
{"formula": "C12H10O2S2", "space_group": "P2_1/c", "property": "band gap", "method": {"name": "HSE06, without phonons or spin–orbit coupling, but for the values that name the coupling", "program": "dft", "known_error": ""}, "notes": ["Coordinates of k are in the reciprocal axes of the conventional cell."], "values": {"band_gap_eV": 2.67, "gap_type": "direct", "valence_top_at": "zone-boundary point k = (0.5, 0, 0)", "conduction_bottom_at": "zone-boundary point k = (0.5, 0, 0)", "least_direct_gap_eV": 2.67, "band_gap_with_spin_orbit_eV": 2.66}, "structure": {"cell": {"a": 9.324, "b": 4.941, "c": 13.679, "beta": 122.14}, "sites": [["C", "4e", 0.0717, 0.0894, 0.006], ["C", "4e", 0.1532, 0.221, 0.6008], ["C", "4e", 0.2542, 0.5581, 0.2745], ["C", "4e", 0.2741, 0.0299, 0.6154], ["C", "4e", 0.3288, 0.6296, 0.2144], ["C", "4e", 0.3413, -0.004, 0.5386], ["H", "4e", 0.2386, 0.5322, 0.949], ["H", "4e", 0.2731, 0.6464, 0.3527], ["H", "4e", 0.4086, 0.1779, 0.5392], ["H", "4e", 0.4201, 0.7915, 0.2397], ["H", "4e", 0.4276, 0.6765, 0.0671], ["O", "4e", 0.1127, 0.0678, 0.9345], ["S", "4e", 0.1136, 0.1988, 0.7109]], "relaxed_in": "r²SCAN+rVV10", "starting_structure": "a measured one from the Crystallography Open Database"}, "ground_state": {"method": "r²SCAN+rVV10", "program": "dft", "energy_above_hull_meV_per_atom": 209, "band_gap_eV": 1.84, "magnetic_order": "none"}, "notes_on_the_results": {"notes": ["The gap with spin–orbit coupling is HSE06's, less the 0.01 eV that the coupling takes from the gap in r²SCAN on this structure.", "The remaining notes are on the crystal's structure and ground state.", "Its volume ends 9% smaller than in the measured structure from which it began. The calculation leaves out thermal and zero-point expansion."]}, "run_times": {"this_property": ["HSE06 single point with band energies (52 atoms, 30 k-points, bands at 8 k-points): 35 s on 32 vCPUs (AMD EPYC).", "r²SCAN single point, 2 runs (52 atoms): 5 s (24 k-points) and 12 s (84 k-points) on 16 vCPUs (AMD EPYC).", "r²SCAN single point with band energies, 3 runs (52 atoms, 24 k-points): from 8 s (bands at 10 k-points) to 14 s (bands at 50 k-points) on 16 vCPUs (AMD EPYC), summing to 35 s.", "r²SCAN+SOC single point with band energies (52 atoms, 24 k-points, with a search for the band edges over many further k-points): 25 s on 16 vCPUs (AMD EPYC).", "Together these used 39 vCPU-minutes.", "Of these, the runs added for a study of the band edges with spin–orbit coupling (methods run: r²SCAN, r²SCAN+SOC) used 21 vCPU-minutes.", "A calculation may also rest on runs that weren't added for it."]}}